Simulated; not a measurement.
{"formula": "Y6UO12", "space_group": "R-3", "property": "band gap", "method": {"name": "HSE06, without phonons or spin–orbit coupling, but for the values that name the coupling", "program": "dft", "known_error": "In our three tests on gaps that end in an empty f level, HSE06 without spin–orbit coupling lay 0 to 1.1 eV above the measured optical gap."}, "notes": ["HSE06's band edges were sought on its k-mesh, at points where the ground state's bands lie at or near their edges, and where its own levels pointed to a narrower gap. So a place that symmetry doesn't fix is usually taken from those bands, and is only rough.", "The change that spin–orbit coupling makes to the gap is from HSE06 made self-consistent with it.", "Coordinates of k are in the reciprocal axes of the conventional cell."], "structure": {"cell": {"a": 9.945, "c": 9.373}, "sites": [["Y", "18f", 0.0376, 0.2511, 0.6417], ["U", "3a", 0, 0, 0], ["O", "18f", 0.03, 0.2205, 0.3978], ["O", "18f", 0.0358, 0.1958, 0.887]], "relaxed_in": "r²SCAN", "starting_structure": "a calculated one from the Materials Project"}, "values": {"band_gap_eV": 3.76, "gap_type": "indirect", "valence_top_at": "near k = (0.54, 0.27, 0.09)", "conduction_bottom_at": "zone-boundary point k = (0, 1, 0.5)", "least_direct_gap_eV": 3.8, "least_direct_gap_at": "near k = (0.54, 0.27, 0.09)", "band_gap_with_spin_orbit_eV": 3.64, "least_direct_gap_with_spin_orbit_eV": 3.67}, "ground_state": {"method": "r²SCAN", "program": "dft", "energy_above_hull_meV_per_atom": 0, "band_gap_eV": 2.17, "band_gap_with_spin_orbit_eV": 2.02, "magnetic_order": "none"}, "run_times": {"this_property": ["HSE06 single point with band energies, 2 runs (19 atoms): 48 s (3×3×3 k-mesh, bands at 2 k-points) and 92 s (54 k-points, bands at 3 k-points) on 16 vCPUs (Intel Xeon).", "HSE06+SOC single point with band energies (19 atoms, 3×3×3 k-mesh, bands at 2 k-points): 2.2 min on 32 vCPUs (AMD EPYC).", "Together these used 1.8 vCPU-hours."]}}